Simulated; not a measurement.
{"material": "amorphous Si₀.₈Ta₀.₂O₁.₈N₀.₂ on 4H-SiC", "family": "amorphous insulators on GaN and silicon carbide", "design": {"channel": "4H-SiC", "host": "Si", "guest": "Ta", "share": 0.2, "nitrogen": 0.1}, "what": "band alignment of amorphous Si₀.₈Ta₀.₂O₁.₈N₀.₂ on 4H-SiC(0001)", "method": "The line-up is the mean of 10 stacks in r²SCAN, and the insulator's edges are the median of 6 vibrating cells in dielectric-dependent PBE0. All were quenched with the learned potential PET-MAD. The channel's edges are HSE06's, with spin–orbit coupling. The code is our DFT code, but for the channel's lattice and spin–orbit shift and the permittivity, which are VASP's. The interfaces are abrupt, with no interlayer. A stack has a gap if r²SCAN gives it over 0.3 eV at its one k-point. The others are averaged in, and the barriers are unsound if they are the majority. The optical permittivity is from r²SCAN in VASP.", "check_against_measurements": {"summary": "Barriers for holes were compared with 18 photoemission values from three groups, mostly of simple oxides on GaN. A change of insulator within one group's values was 0.63 eV off, against 1.03 eV for predicting no change, but among the metal oxides alone it was hardly better than predicting no change. Barriers for electrons failed the same check (1.6 eV off, no better than no change), and oxynitrides, the interface's own dipole and the other properties are unchecked.", "properties": {"barrier for holes": {"bar": "missed, with an error in a change of 0.63 eV, where 0.5 was allowed and predicting no change gives 1.03", "least_change_taken_as_resolved": "0.65 eV"}}, "failed": {"barrier for electrons": "an error in a change of 1.63 eV, against a bar of 0.50 and 1.60 for predicting no change"}}, "known_limit": "Against 12 measured cases on GaN and SiC, ten of this method's conduction edges were within about 0.8 eV, as often high as low. MgO's was about 3 eV too low, and that of an oxide of Al and Ti 1.5 eV too high. So a change in the barrier for electrons between insulators was no better than predicting none.", "caveats": ["By our own rule, a cell is partly crystallised if its cations' strongest Bragg peak is over half a perfect crystal's. Glassy ones have 0.15 to 0.4 of it, and some lie between.", "The hybrid's gaps of these glasses can miss those of real films by about 2 eV either way. Silica's is 9.9 eV against a measured 8.9 (Afanas'ev and Stesmans, 2000), and MgO's barriers on GaN are 2.3 eV for holes and 0.1 for electrons, against a measured 1.2 and 2.8 (Supardan and colleagues, 2019)."], "against_photoemission": "This very pair wasn't compared. In the check's SiO₂ on 4H-SiC, the insulator's conduction edge over the channel's valence edge is 0.13 eV above one group's measured value, and the barrier for holes is 0.88 eV above one group's measured value. Nitrogen moves the valence edge, and this design may miss by another amount.", "percent_of_stacks_with_a_gap": 90.0, "channel_gap_ev": 3.137, "values": {"electron_barrier_ev": 2.072, "hole_barrier_ev": 2.204, "insulator_gap_ev": 7.414, "density_g_cm3": 3.296, "optical_permittivity": 2.526}, "standard_errors_of_sampling": {"electron_barrier_ev": 0.287, "hole_barrier_ev": 0.238, "insulator_gap_ev": 0.148, "density_g_cm3": 0.042, "optical_permittivity": 0.025}, "partly_crystallised_but_counted_with_the_rest": {"stacks": "0 of 10", "cells_of_the_glass": "0 of 6"}, "definitions": "The barrier for holes is the channel's valence edge less the insulator's, and that for electrons is the insulator's conduction edge less the channel's. By our own rule, the glass's valence edge passes over one filled level for every 20 anions, which in oxides usually puts it 0.2 to 0.7 eV under the highest, and with nitrogen can put it further. Its conduction edge passes over up to as many empty levels that are spread over fewer than ten atoms.", "run_times": ["r²SCAN and HSE06 on the channel's crystal in our DFT code (8 atoms): 8 s on 16 vCPUs (Intel Xeon).", "melt, quench and vibrations of the glass with PET-MAD, 6 runs (120 atoms): 2,368 to 2,620 s each on 4 vCPUs (AMD EPYC).", "r²SCAN relaxation of the glass in our DFT code, 6 runs (120 atoms): 159 to 442 s each on 16 vCPUs (AMD EPYC, Intel Xeon).", "levels of the glass in our DFT code, once with HSE06 and twice with dielectric-dependent PBE0, 6 runs (120 atoms): 275 to 693 s each on 16 vCPUs (AMD EPYC, Intel Xeon).", "melt and quench of the insulator on the channel with PET-MAD, 10 runs (284 atoms): 1,143 to 1,599 s each on 16 vCPUs (AMD EPYC).", "r²SCAN relaxation of the stack in our DFT code, 10 runs (380 atoms): 215 to 979 s each on 16 vCPUs (Intel Xeon)."]}